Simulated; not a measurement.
{"formula": "CaPt5Sb2", "space_group": "Immm", "property": "relaxed structure and formation energy", "method": {"name": "r²SCAN", "program": "our DFT code", "known_error": "On compounds other than oxides and halides in our tests, it missed measured formation enthalpies by 0.06 eV per atom and volumes by 1.6% on average. Its competing phases and elements may have used any of our builds. Put on one zero, their energies agreed within 0.13 meV per atom in nine of ten, but about one magnetic run in fifty ended in another state."}, "notes": ["A learned potential took the relaxation's first steps, and DFT finished it. No distortion of lower symmetry was looked for, except any that an order of spins or orbitals brings, so the crystal may be unstable against one.", "The values with spin–orbit coupling rest on a further run, with no atom moved. All the others leave it out. In our tests on six compounds, our DFT code and VASP differed by 0.01 eV per atom on average in the coupling's effect on the formation energy.", "The hull is built from a list of measured and predicted phases of these elements, in the same method. Most of those were relaxed by a learned potential and then loosely by DFT, which in a few left the potential's cell as it was.", "In our tests the cohesive energies of 22 transition metals missed by 0.4 eV per atom on average, and a compound carries its elements' errors in proportion.", "The states at the Fermi level are averaged over about 0.1 eV.", "A label such as Pt1 counts that element's sites, in the structure's order.", "The formation energy is relative to fcc Ca, fcc Pt and rhombohedral Sb.", "Our list of phases has no other structure of this formula, so none was compared."], "values": {"formation_energy_eV_per_atom": -0.495, "energy_above_hull_meV_per_atom": 137, "cohesive_energy_eV_per_atom": 4.94, "band_gap_eV": 0.0, "states_at_fermi_level_per_eV_per_atom": 0.74, "unenhanced_sommerfeld_coefficient_mJ_per_K2_per_mol_of_atoms": 1.76, "density_g_per_cm3": 13.34, "volume_Å3_per_atom": 19.59, "magnetic_order": "none", "formation_energy_with_spin_orbit_eV_per_atom": -0.456, "band_gap_with_spin_orbit_eV": 0.0, "states_at_fermi_level_with_spin_orbit_per_eV_per_atom": 0.68, "dimensions_of_bonding": 3, "is_polar": false, "nearest_neighbours_Å": {"Pt–Sb": 2.55, "Ca–Pt": 3.3}, "neighbours": {"Ca": "10 Pt (8 at 3.30 and 2 at 3.63 Å) and 4 Sb at 3.36 Å", "Pt1": "2 Sb at 2.64 Å, 8 Pt at 2.84 Å and 2 Ca at 3.63 Å", "Pt2": "3 Sb (1 at 2.55 and 2 at 2.78 Å), 4 Pt (1 at 2.78, 2 at 2.84 and 1 at 2.86 Å) and 2 Ca at 3.30 Å", "Sb": "7 Pt (2 at 2.55, 1 at 2.64 and 4 at 2.78 Å) and 2 Ca at 3.36 Å"}, "lowest_mixture_of_other_formulas": [{"formula": "CaPt3", "space_group": "R-3m", "share_of_atoms": 0.5, "formation_energy_eV_per_atom": -0.824, "structure_is_by_analogy": true}, {"formula": "Pt3Sb2", "space_group": "R32", "share_of_atoms": 0.312, "formation_energy_eV_per_atom": -0.387, "structure_is_from": "our own calculations"}, {"formula": "PtSb2", "space_group": "Pa-3", "share_of_atoms": 0.188, "formation_energy_eV_per_atom": -0.53, "structure_is_from": "the Materials Project"}], "energy_above_that_mixture_meV_per_atom": 137}, "structure": {"cell": {"a": 4.055, "b": 7.266, "c": 10.636}, "sites": [["Ca", "2a", 0, 0, 0], ["Pt", "2d", 0.5, 0, 0.5], ["Pt", "8l", 0, 0.1967, 0.3695], ["Sb", "4j", 0.5, 0, 0.2513]], "relaxed_in": "r²SCAN", "before_relaxation": {"source": "a guess, made by putting other elements into a known structure and scaling its cell", "space_group": "Immm", "cell": {"a": 4.193, "b": 7.152, "c": 10.505}, "sites": [["Ca", "2a", 0, 0, 0], ["Pt", "2d", 0.5, 0, 0.5], ["Pt", "8l", 0, 0.1881, 0.3597], ["Sb", "4j", 0.5, 0, 0.2602]]}}, "notes_on_the_results": {"notes": ["No lower state came from starting with parallel spins."]}, "run_times": {"relaxation_and_ground_state": ["The learned potential PET-MAD, first guess at the structure, which DFT may not use (8 atoms): 10 s on 4 vCPUs (AMD EPYC).", "Our DFT code, r²SCAN single point, 5 runs (8 atoms): from 9 s (72 k-points, spin-polarised) to 18 s (288 k-points, spin-polarised, light settings) on 4 vCPUs (AMD EPYC), summing to 69 s.", "Our DFT code, r²SCAN relaxation (8 atoms, 288 k-points, 6 steps): 11 s on 16 vCPUs (AMD EPYC).", "Our DFT code, r²SCAN single point with band energies (8 atoms, 288 k-points, bands at 244 k-points): 13 s on 16 vCPUs (AMD EPYC).", "Our DFT code, r²SCAN single point with density of states (8 atoms, 135 k-points, 1,080-point k-mesh for the density of states): 13 s on 16 vCPUs (AMD EPYC).", "Our DFT code, r²SCAN+SOC single point with density of states (8 atoms, 135 k-points, 1,080-point k-mesh for the density of states): 30 s on 16 vCPUs (AMD EPYC).", "Together these used 23 vCPU-minutes."]}}